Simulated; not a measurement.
{"formula": "Ca2Ir7Al12", "space_group": "P-6", "property": "Mössbauer parameters", "of": {"nucleus": "193Ir"}, "method": {"name": "r²SCAN", "program": "dft", "known_error": "These runs use's own PAW data, which differ from the ground state's."}, "notes": ["Spin–orbit coupling is left out, which can move the gradients at and beside Ir. In our tests it moved some heavy elements' by next to nothing, and Bi's in Bi₂Se₃ by over half."], "structure": {"cell": {"a": 9.834, "c": 4.079}, "sites": [["Ca", "1a", 0, 0, 0], ["Ca", "1d", "1/3", "2/3", 0.5], ["Ir", "1e", "2/3", "1/3", 0], ["Ir", "3j", 0.0181, 0.4621, 0], ["Ir", "3k", 0.263, 0.2584, 0.5], ["Al", "3j", 0.1645, 0.7664, 0], ["Al", "3j", 0.3794, 0.21, 0], ["Al", "3k", 0.0136, 0.2772, 0.5], ["Al", "3k", 0.5553, 0.4148, 0.5]], "relaxed_in": "r²SCAN", "starting_structure": "a calculated one from the Alexandria database"}, "values": {"sites": {"Ir1": {"isomer_shift_mm_per_s": 0.58, "quadrupole_splitting_mm_per_s": 2.61, "Vzz_1e21_V_per_m2": 16.9, "asymmetry": 0, "Vzz_axis": "along c"}, "Ir2": {"isomer_shift_mm_per_s": 0.53, "quadrupole_splitting_mm_per_s": -3.7, "Vzz_1e21_V_per_m2": -24.0, "asymmetry": 0.06, "Vzz_axis": "at right angles to c"}, "Ir3": {"isomer_shift_mm_per_s": 1.13, "quadrupole_splitting_mm_per_s": -4.69, "Vzz_1e21_V_per_m2": -30.3, "asymmetry": 0.16, "Vzz_axis": "at right angles to c"}}, "mean_isomer_shift_mm_per_s": 0.79}, "ground_state": {"method": "r²SCAN", "program": "dft", "energy_above_hull_meV_per_atom": 56, "magnetic_order": "none"}, "notes_on_the_results": {"notes": ["The parameters are for atoms at rest. Velocities are for the γ ray of 73 keV. The splitting has the sign of eQVzz, for the ground level's tabulated quadrupole moment Q of +751 mb (Stone, IAEA, INDC(NDS)-0833, 2021). A site's number counts its element's sites in the structure's order.", "By Löwdin's projections in the DFT code, Ir1's d orbitals hold 8.26 electrons, and dxy + dx²−y² − (dxz + dyz)/2 − dz² is +0.03, with z along the axis of Vzz; Ir2's d orbitals hold 8.22 electrons, and dxy + dx²−y² − (dxz + dyz)/2 − dz² is −0.03, with z along the axis of Vzz; Ir3's d orbitals hold 8.29 electrons, and dxy + dx²−y² − (dxz + dyz)/2 − dz² is +0.01, with z along the axis of Vzz. These counts move charge from anions to cations, so they compare only between sites with like neighbours, and to about 0.03 electron. A positive imbalance makes Vzz more positive, but uneven p orbitals, which aren't counted, often outweigh it.", "The isomer shift is against Ir metal, from the density at the nucleus by a straight line that is fitted to the measured shifts of 7 sites. So few sites make the known error itself unsure, and five of them are complex ions, which we calculated in salts of our own choice."]}, "run_times": {"this_property": ["r²SCAN single point with electric field gradients (21 atoms, 784 k-points): 96 s on 4 vCPUs (Intel Xeon).", "r²SCAN single point with electric field gradients on a coarser k-mesh as a check (21 atoms, 300 k-points): 88 s on 4 vCPUs (Intel Xeon).", "r²SCAN single point (21 atoms, 300 k-points): 16 s on 16 vCPUs (AMD EPYC).", "Together these used 17 vCPU-minutes."]}}